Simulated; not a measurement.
{"formula": "HgCdTe2", "space_group": "Cm", "property": "Seebeck coefficient against doping and temperature", "of": {"carriers": "holes"}, "method": {"name": "Boltzmann equation at a constant relaxation time, on r²SCAN's bands with spin–orbit coupling and without rVV10", "program": "The DFT code and BoltzTraP2 26.3.1", "known_error": "In our tests on six undoped semimetals at 300 K, it had the wrong sign in four, and missed the measured coefficients by 9 to 177 μV/K. In later tests with the DFT code on ScAs and WSi₂, whose bands overlap by over 1 eV, it had the right signs, and missed their small coefficients by up to 7 μV/K. In our tests on 18 doped crystals with gaps under 1 eV in r²SCAN, it missed 76 measured coefficients by 24 μV/K in the median, and nine in ten by under 100."}, "notes": ["BoltzTraP2 interpolated the bands from 241 k-points that symmetry leaves distinct, and misses further points near the edges by about 2 meV.", "The undoped values hang on the gap, and the coefficient above all on the assumption that electrons and holes have the same relaxation time.", "Each mass is that of one parabolic band with as many holes and the same conductivity or Seebeck coefficient. Those are of the holes alone, and count the undoped crystal's own among them.", "The values without an axis are for grains of all orientations side by side. In so low a symmetry the axes are the conductivity's principal ones, which are found anew at each doping and temperature.", "While one sign of carrier conducts, the coefficient depends on how the relaxation time changes with energy, and not on its length. The second set of values has scattering in proportion to the density of states, which in doped crystals missed measurements by more, nearly always falling short, and sometimes had the wrong sign.", "The highest power factor is sought among the dopings of 10¹⁷ to 10²¹ per cm³ that give the coefficient the carriers' own sign, and leave the Fermi level within 0.5 eV of the gap.", "Doping only moves the Fermi level in the static crystal's bands, which is crude at 10²¹ per cm³. Phonon drag and polarons are left out, and whether the crystal can be so doped or so heated isn't calculated.", "The remaining notes are on the crystal's structure and ground state.", "The ground state's two gaps alone don't show whether spin–orbit coupling has inverted the bands.", "With spin–orbit coupling a gap in r²SCAN+rVV10 is usually too narrow, unless the bands are inverted, so it needn't be nearer the real one than the gap without."], "caution": "Some of these results are doubtful; see the notes after them.", "values": {"net_doping_per_cm3": [1e+18, 1e+19, 1e+20, 1e+21], "seebeck_coefficient_microvolt_per_K": {"300 K": [224, 250, 94, 27], "600 K": [-60, 234, 164, 54], "900 K": [-69, 86, 207, 79]}, "seebeck_coefficient_with_scattering_by_density_of_states_microvolt_per_K": {"300 K": [-251, -71, 57, 5], "600 K": [-77, -169, -4, 12], "900 K": [-50, -92, -126, 19]}, "seebeck_coefficient_by_axis_microvolt_per_K": {"best conducting": {"300 K": [224, 248, 94, 29], "600 K": [-60, 233, 164, 58], "900 K": [-70, 85, 209, 87]}, "second": {"300 K": [225, 249, 94, 26], "600 K": [-59, 233, 163, 55], "900 K": [-69, 86, 208, 82]}, "third": {"300 K": [223, 254, 95, 27], "600 K": [-59, 236, 165, 47], "900 K": [-68, 88, 206, 67]}}, "conductivity_over_relaxation_time_1e18_per_ohm_m_s": {"300 K": [0.079, 0.55, 5.2, 40], "600 K": [0.52, 0.63, 4.9, 39], "900 K": [1.3, 1.1, 4.7, 38]}, "conductivity_over_relaxation_time_by_axis_1e18_per_ohm_m_s": {"best conducting": {"300 K": [0.082, 0.57, 5.3, 41], "600 K": [0.53, 0.65, 5.1, 41], "900 K": [1.3, 1.1, 4.9, 40]}, "second": {"300 K": [0.079, 0.55, 5.1, 40], "600 K": [0.51, 0.63, 4.9, 39], "900 K": [1.3, 1.1, 4.7, 38]}, "third": {"300 K": [0.076, 0.53, 5.1, 40], "600 K": [0.5, 0.62, 4.9, 38], "900 K": [1.3, 1.1, 4.7, 35]}}, "undoped_seebeck_coefficient_microvolt_per_K": {"300 K": -142, "600 K": -97, "900 K": -82}, "undoped_seebeck_coefficient_with_scattering_by_density_of_states_microvolt_per_K": {"300 K": -118, "600 K": -58, "900 K": -45}, "undoped_seebeck_coefficient_by_axis_microvolt_per_K": {"best conducting": {"300 K": -143, "600 K": -98, "900 K": -82}, "second": {"300 K": -141, "600 K": -97, "900 K": -82}, "third": {"300 K": -144, "600 K": -97, "900 K": -80}}, "undoped_conductivity_over_relaxation_time_1e18_per_ohm_m_s": {"300 K": 0.13, "600 K": 0.62, "900 K": 1.4}, "undoped_conductivity_over_relaxation_time_by_axis_1e18_per_ohm_m_s": {"best conducting": {"300 K": 0.13, "600 K": 0.64, "900 K": 1.4}, "second": {"300 K": 0.13, "600 K": 0.62, "900 K": 1.4}, "third": {"300 K": 0.12, "600 K": 0.6, "900 K": 1.3}}, "undoped_carriers_of_each_sign_per_cm3": {"300 K": 1.3e+17, "600 K": 1.1e+18, "900 K": 3.5e+18}, "fermi_level_below_the_valence_band_top_eV": {"300 K": [-0.07, 0.0, 0.1, 0.41], "600 K": [-0.16, -0.07, 0.08, 0.4], "900 K": [-0.23, -0.15, 0.04, 0.39]}, "conductivity_mass_in_electron_masses": {"300 K": [0.51, 0.51, 0.55, 0.7], "600 K": [0.55, 0.55, 0.57, 0.72], "900 K": [0.58, 0.58, 0.6, 0.75]}, "seebeck_mass_in_electron_masses": {"300 K": [0.69, 0.7, 0.72, 0.91], "600 K": [0.73, 0.73, 0.76, 0.91], "900 K": [0.77, 0.77, 0.79, 0.91]}, "highest_power_factor_over_relaxation_time_1e10_W_per_m_K2_s": {"300 K": 4.8, "600 K": 14, "900 K": 26}, "doping_at_that_power_factor_per_cm3": {"300 K": 5e+19, "600 K": 2e+20, "900 K": 4e+20}, "seebeck_coefficient_at_that_power_factor_microvolt_per_K": {"300 K": 129, "600 K": 117, "900 K": 124}, "gap_of_these_bands_eV": 0.1}, "structure": {"cell": {"a": 15.299, "b": 4.614, "c": 7.979, "beta": 100.05}, "sites": [["Hg", "2a", 0, 0, 0], ["Hg", "2a", 0.25, 0, 0.7497], ["Cd", "2a", 0.5001, 0, 0.4996], ["Cd", "2a", 0.7501, 0, 0.2491], ["Te", "2a", 0.1878, 0, 0.0629], ["Te", "2a", 0.4376, 0, 0.812], ["Te", "2a", 0.6872, 0, 0.5613], ["Te", "2a", 0.9374, 0, 0.3134]], "relaxed_in": "r²SCAN+rVV10", "starting_structure": "a calculated one from the Alexandria database"}, "ground_state": {"method": "r²SCAN+rVV10", "program": "dft", "energy_above_hull_meV_per_atom": 5, "magnetic_order": "none"}, "notes_on_the_results": {"notes": ["The undoped crystal's own electrons and holes change the coefficient by 10 μV/K or more up to 10¹⁸ per cm³ at 300 K, up to 10¹⁹ at 600 K and up to 10¹⁹ at 900 K, and the second set's often at heavier doping and lower temperature too. Those values, of which some even have their sign reversed, hang on the gap, and on giving electrons and holes the same relaxation time. r²SCAN usually makes a gap too narrow. HSE06 gives these bands a gap of 0.46 eV.", "The bands have a gap of 0.10 eV, against a gap of 0.35 eV without spin–orbit coupling. A narrow gap or an overlap can change much with the method, and these results with it.", "Within 0.3 eV of their top, the valence bands have maxima at Γ (one valley, shared by 2 bands).", "The remaining notes are on the crystal's structure and ground state.", "In r²SCAN+rVV10, a gap as narrow as this crystal's is often half the real one, or less."]}, "run_times": {"this_property": ["r²SCAN single point, 2 runs (8 atoms): 9 s (36 k-points) and 19 s (128 k-points) on 4 vCPUs (AMD EPYC).", "r²SCAN single point with band energies (8 atoms, 80 k-points, bands at 141 k-points): 17 s on 16 vCPUs (AMD EPYC).", "r²SCAN single point with band energies, 2 runs (8 atoms, 80 k-points, bands at 5 k-points): 10 s each on 4 vCPUs (AMD EPYC).", "r²SCAN+SOC single point with band energies, 4 runs (8 atoms, 80 k-points): from 26 s (bands at 14 k-points) to 3.6 min (bands at 95 k-points) on 16 vCPUs, summing to 5.8 min.", "BoltzTraP2, band interpolation and Boltzmann transport (8 atoms, 14 bands, 241 irreducible k-points): 10 s on 4 vCPUs (AMD EPYC).", "BoltzTraP2, band interpolation and search for valleys (8 atoms, 14 bands, 241 irreducible k-points): 10 s on 4 vCPUs (AMD EPYC).", "Together these used 1.7 vCPU-hours."]}}